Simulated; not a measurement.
{"formula": "Sr3Al2Ge4", "space_group": "C2/m", "property": "surface energy and work function", "of": {"face": "(2 0 -1)", "terminations": ["half a plane of Sr, with Sr at 0.28 Å beneath it as cut", "half a plane of Sr, with Ge at 0.64 Å beneath it as cut"]}, "method": {"name": "r²SCAN on a slab", "program": "dft", "known_error": "In our r²SCAN tests, work functions were 0.2 eV too low on average and up to 0.7 (37 faces of 16 crystals), and five elements' mean surface energies within 21% of measurement; compounds' are untested."}, "notes": ["The surface stress is rough: in our test on one face of a metal, it went from 0.8 to 1.9 N/m with the mesh and the thickness.", "The cut leaves half of one plane on each side, and a face that ends in a whole plane can have very different values.", "The cut breaks 17.4 Sr–Ge (3.08 to 3.36 Å), 5.4 Ge–Ge (2.64 Å), 4.0 Sr–Al (3.30 to 3.63 Å) and 1.3 Sr–Sr (3.45 Å) bonds per nm², for the two new faces together.", "The slab's two sides differ, so its energy and stress are their means, and any pair of numbers is in the order of the terminations.", "The slab is bare and stoichiometric. A learned potential (PET-OMat) chose its cut and starting positions, from which r²SCAN relaxed it, with its middle held. A reconstruction may have been missed, and no other thickness was tried."], "caution": "Some of these results are doubtful; see the notes after them.", "structure": {"cell": {"a": 12.732, "b": 4.176, "c": 8.881, "beta": 110.5}, "sites": [["Sr", "2a", 0, 0, 0], ["Sr", "4i", 0.3951, 0, 0.3137], ["Al", "4i", 0.2946, 0, 0.6492], ["Ge", "4i", 0.1077, 0, 0.3912], ["Ge", "4i", 0.2882, 0, 0.9444]], "relaxed_in": "r²SCAN", "starting_structure": "a calculated one from the Materials Project", "slab": {"atoms": 54, "thickness_A": 17.8, "surface_cell": {"a": 8.35, "b": 9.17, "gamma": 76.8}}}, "values": {"mean_surface_energy_J_per_m2": 0.85, "work_function_eV": null, "mean_tensile_surface_stress_averaged_over_directions_N_per_m": 0.2, "outer_atoms_move_out_from_slab_middle_A": [{"Sr": -0.23}, {"Sr": -0.1}]}, "ground_state": {"method": "r²SCAN", "program": "dft", "energy_above_hull_meV_per_atom": 0, "magnetic_order": "none"}, "notes_on_the_results": {"notes": ["The crystal has next to no gap, but the slab has one of 0.20 eV, and its Fermi level is taken at the middle of that. So its levels are unreliable, and aren't given as values.", "Relaxing forms new Ge–Ge bonds of 2.53 Å in place of severed ones.", "It moves Ge atoms by up to 1.2 Å, so the values are of a face that has rearranged, and may no longer end as it was cut.", "Another cut of this face gives 0.85 J/m², as the mean of its two sides.", "Another cut of this face gives 0.96 J/m².", "The remaining notes are on the crystal's structure and ground state.", "The ground state's bands, in r²SCAN, touch or overlap only slightly, and that functional can close a real gap."]}, "run_times": {"this_property": ["The learned potential PET-OMat, first guess at the structure, which DFT may not use (9 atoms): 11 s on 4 vCPUs (AMD EPYC).", "The learned potential PET-OMat, screening and relaxations of candidate slabs, 3 runs (at most 128 atoms): from 32 s (1 face) to 3.3 min (15 faces) on 16 vCPUs (Intel Xeon), summing to 5.0 min.", "r²SCAN relaxation in a fixed cell, 6 runs (cell with vacuum): from 20 s (18 atoms, 81 k-points, 6 steps) to 2.9 min (54 atoms, 20 k-points, 7 steps) on 16 vCPUs (AMD EPYC), summing to 8.7 min.", "r²SCAN single point, 11 runs: from 19 s (9 atoms, 858 k-points) to 3.0 min (54 atoms, 42 k-points, cell with vacuum) on 16 vCPUs (AMD EPYC), summing to 13 min.", "r²SCAN single point with band energies, 2 runs (54 atoms, cell with vacuum): 2.3 min (49 k-points, bands at 20 k-points) and 4.8 min (42 k-points, bands at 17 k-points) on 16 vCPUs (AMD EPYC).", "Together these used 8.9 vCPU-hours.", "These runs were for 6 cuts of its faces together."]}}